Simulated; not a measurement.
{"formula": "Mg2SbH", "space_group": "P2_1/m", "property": "orbital make-up of the electronic states", "method": {"name": "r²SCAN, with Löwdin's projections of the states", "program": "our DFT code", "known_error": "In our tests on 61 crystals, our DFT code and VASP agreed within 0.05 eV on a centre and 1 point on a share nine times in ten, but another choice of orbitals often changes a share by 10 to 60% of itself, and typically moves a centre by 0.1 eV, or by 0.3 for an early metal's d and 0.7 for a metal's p."}, "notes": ["Our DFT code projects the states on free atoms' orbitals, made orthogonal by Löwdin's method, and our own script averages over energy, so counts and shares are approximate.", "A shell's centre is the mean energy of the middle 80% of its filled states, over all its element's atoms, and its marks are the means around their 10% and 90% points. Its count includes its share of the bonds, so a formally empty shell has one too.", "Energies are from the valence-band top, and states are counted down to −12 eV, or −17 for Sb 5s and Sb 5p. A shell may have gaps between its marks, so its centre is a mean and needn't be a level. Weight in a distant band can pull a mark far out, and the centre too.", "The shares of the highest filled and the lowest empty state are means over any states that are degenerate with them. Those within 0.3 eV can differ, since a flatter band nearby can outweigh that state.", "These states are calculated without spin–orbit coupling, which would split Sb 5p.", "The remaining notes are on the crystal's structure and ground state.", "The gap in r²SCAN is typically 20 to 30% too narrow, by our tests."], "caution": "Some of these results are doubtful; see the notes after them.", "values": {"filled_shells": {"Sb 5s": {"electrons_per_atom": 1.8, "centre_eV": -8.78, "lower_mark_eV": -9.4, "upper_mark_eV": -6.4}, "Sb 5p": {"electrons_per_atom": 5.0, "centre_eV": -1.7, "lower_mark_eV": -3.6, "upper_mark_eV": -0.6}, "H 1s": {"electrons_per_atom": 1.7, "centre_eV": -4.0, "lower_mark_eV": -5.4, "upper_mark_eV": -1.7}}, "shares_within_0.3_eV_of_the_valence_band_top_percent": {"Sb 5p": 94, "H 1s": 1, "the rest": 5}, "shares_within_0.3_eV_of_the_conduction_band_bottom_percent": {"Sb 5p": 6, "Sb 5s": 4, "H 1s": 2, "the rest": 89}, "shares_of_the_highest_filled_state_percent": {"Sb 5p": 97, "the rest": 3}, "shares_of_the_lowest_empty_state_percent": {"Sb 5p": 4, "Sb 5s": 4, "H 1s": 1, "the rest": 90}}, "structure": {"cell": {"a": 5.836, "b": 4.498, "c": 7.267, "beta": 109.02}, "sites": [["Mg", "2e", 0.1437, 0.25, 0.1723], ["Mg", "2e", 0.7441, 0.25, 0.422], ["Sb", "2e", 0.1418, 0.25, 0.7831], ["H", "2e", 0.4202, 0.25, 0.3821]], "relaxed_in": "r²SCAN", "starting_structure": "a calculated one from the Alexandria database"}, "ground_state": {"method": "r²SCAN", "program": "our DFT code", "energy_above_hull_meV_per_atom": 58, "magnetic_order": "none"}, "notes_on_the_results": {"notes": ["The rest of the states lies in shells that aren't named, such as most elements' outer s, or in no orbital, as between the atoms. At the conduction-band bottom it is so large that the named shells are a poor description. Most metals' empty p shells aren't projected on, so their neighbours' counts and shares take in part of that weight.", "The remaining notes are on the crystal's structure and ground state.", "The crystal's relaxation began in space group P2_1 with 8 atoms in the primitive cell, and ended within 0.03 Å of the higher symmetry of space group P2_1/m."]}, "run_times": {"this_property": ["Our DFT code, r²SCAN single point with density of states (8 atoms, 120 k-points, 1,040-point k-mesh for the density of states): 21 s on 16 vCPUs (Intel Xeon)."]}}